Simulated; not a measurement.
{"formula": "YNbRh2Sb2", "space_group": "Pmn2_1", "property": "Seebeck coefficient against doping and temperature", "of": {"carriers": "electrons"}, "method": {"name": "Boltzmann equation at a constant relaxation time, on r²SCAN's bands with spin–orbit coupling", "program": "The DFT code and BoltzTraP2 26.3.1", "known_error": "In our tests on 18 doped crystals with gaps under 1 eV in r²SCAN, it missed 76 measured coefficients by 24 μV/K in the median, and nine in ten by under 100. Our checks add no k-points between the lines that a note describes, so a value can occasionally be off by several times what they show, above all where many bands cross near an edge, as in a supercell."}, "notes": ["In an intermetallic compound of a transition metal, HSE06 can make the gap far too wide.", "Each mass is that of one parabolic band with as many electrons and the same conductivity or Seebeck coefficient. Those are of the electrons alone, and count the undoped crystal's own among them.", "The values without an axis are for grains of all orientations side by side.", "While one sign of carrier conducts, the coefficient depends on how the relaxation time changes with energy, and not on its length. The second set of values has scattering in proportion to the density of states, which in doped crystals missed measurements by more, nearly always falling short, and sometimes had the wrong sign.", "The highest power factor is sought among the dopings of 10¹⁷ to 10²¹ per cm³ that give the coefficient the carriers' own sign, and leave the Fermi level within 0.5 eV of the gap.", "Doping only moves the Fermi level in the static crystal's bands, which is crude at 10²¹ per cm³. Phonon drag and polarons are left out, and whether the crystal can be so doped or so heated isn't calculated."], "caution": "Some of these results are doubtful; see the notes after them.", "values": {"net_doping_per_cm3": [1e+18, 1e+19, 1e+20, 1e+21], "seebeck_coefficient_microvolt_per_K": {"300 K": [-510, -318, -156, -43], "600 K": [-612, -430, -241, -86], "900 K": [-154, -438, -295, -125]}, "seebeck_coefficient_with_scattering_by_density_of_states_microvolt_per_K": {"300 K": [-423, -230, -82, -23], "600 K": [-526, -343, -163, -40], "900 K": [-115, -360, -218, -61]}, "seebeck_coefficient_by_axis_microvolt_per_K": {"a": {"300 K": [-514, -322, -166, -49], "600 K": [-610, -442, -254, -92], "900 K": [41, -407, -305, -130]}, "b": {"300 K": [-495, -301, -132, -19], "600 K": [-590, -396, -207, -87], "900 K": [-350, -451, -284, -159]}, "c": {"300 K": [-513, -320, -156, -42], "600 K": [-618, -430, -241, -81], "900 K": [-304, -456, -291, -116]}}, "conductivity_over_relaxation_time_1e18_per_ohm_m_s": {"300 K": [0.032, 0.32, 3.0, 22], "600 K": [0.028, 0.27, 2.6, 21], "900 K": [0.1, 0.25, 2.3, 19]}, "conductivity_over_relaxation_time_by_axis_1e18_per_ohm_m_s": {"a": {"300 K": [0.028, 0.28, 2.7, 24], "600 K": [0.027, 0.26, 2.6, 23], "900 K": [0.14, 0.26, 2.3, 20]}, "b": {"300 K": [0.015, 0.15, 1.3, 4.8], "600 K": [0.01, 0.1, 0.92, 4.9], "900 K": [0.026, 0.081, 0.72, 5.2]}, "c": {"300 K": [0.053, 0.53, 5.0, 38], "600 K": [0.047, 0.46, 4.4, 35], "900 K": [0.14, 0.42, 3.8, 30]}}, "undoped_seebeck_coefficient_microvolt_per_K": {"600 K": -16, "900 K": -41}, "undoped_seebeck_coefficient_with_scattering_by_density_of_states_microvolt_per_K": {"600 K": 5, "900 K": -19}, "undoped_seebeck_coefficient_by_axis_microvolt_per_K": {"a": {"600 K": 260, "900 K": 157}, "b": {"600 K": -554, "900 K": -272}, "c": {"600 K": -219, "900 K": -215}}, "undoped_conductivity_over_relaxation_time_1e18_per_ohm_m_s": {"600 K": 0.0052, "900 K": 0.099}, "undoped_conductivity_over_relaxation_time_by_axis_1e18_per_ohm_m_s": {"a": {"600 K": 0.0074, "900 K": 0.14}, "b": {"600 K": 0.0011, "900 K": 0.023}, "c": {"600 K": 0.007, "900 K": 0.13}}, "undoped_carriers_of_each_sign_per_cm3": {"600 K": 9.5e+16, "900 K": 2.2e+18}, "fermi_level_above_the_conduction_band_bottom_eV": {"300 K": [-0.08, -0.02, 0.06, 0.23], "600 K": [-0.23, -0.12, 0.02, 0.22], "900 K": [-0.34, -0.23, -0.05, 0.19]}, "conductivity_mass_in_electron_masses": {"300 K": [0.88, 0.89, 0.95, 1.3], "600 K": [1.0, 1.0, 1.1, 1.4], "900 K": [1.2, 1.2, 1.2, 1.5]}, "seebeck_mass_in_electron_masses": {"300 K": [1.1, 1.2, 1.4, 1.4], "600 K": [1.4, 1.4, 1.5, 1.5], "900 K": [1.5, 1.5, 1.5, 1.6]}, "highest_power_factor_over_relaxation_time_1e10_W_per_m_K2_s": {"300 K": 7.8, "600 K": 19, "900 K": 30}, "doping_at_that_power_factor_per_cm3": {"300 K": 2e+20, "600 K": 4e+20, "900 K": 6e+20}, "seebeck_coefficient_at_that_power_factor_microvolt_per_K": {"300 K": -113, "600 K": -149, "900 K": -160}, "gap_of_these_bands_eV": 0.72}, "structure": {"cell": {"a": 4.476, "b": 8.972, "c": 6.337}, "sites": [["Y", "2a", 0, 0.1236, 0], ["Nb", "2a", 0, 0.6208, 0.0142], ["Rh", "2a", 0, 0.3905, 0.2737], ["Rh", "2a", 0, 0.849, 0.2341], ["Sb", "2a", 0, 0.13, 0.4957], ["Sb", "2a", 0, 0.624, 0.523]], "relaxed_in": "r²SCAN", "starting_structure": "a calculated one from the Open Quantum Materials Database"}, "ground_state": {"method": "r²SCAN", "program": "dft", "energy_above_hull_meV_per_atom": 0, "magnetic_order": "none"}, "notes_on_the_results": {"notes": ["The undoped crystal's own electrons and holes change the coefficient by 10 μV/K or more up to 10¹⁸ per cm³ at 600 K and up to 10¹⁹ at 900 K, and the second set's often at heavier doping and lower temperature too. Those values hang on the gap, and on giving electrons and holes the same relaxation time. HSE06 gives these bands a gap of 1.07 eV.", "The bands have a gap of 0.72 eV, against a gap of 0.76 eV without spin–orbit coupling.", "Within 0.3 eV of their bottom, the conduction bands have minima at a point near k = (0.46, 0, 0) (2 valleys, in one spin–orbit branch) and at the zone-boundary point k = (0.5, 0, 0) (one valley, in one spin–orbit branch, 0.06 eV higher). Here k is in the reciprocal axes of the conventional cell. Valleys with a barrier of under 15 meV between them count as one. Where the coupling parts the spins, a valley that is named for a point may lie beside it. Where two bands cross, the interpolation can make the crossing look like a valley.", "The sums count the calculated bands' states within 1.2 eV of the band edges, with BoltzTraP2's limit on the Fermi function's argument (fd._FD_XMAX) set to 60. For the second set, our script finds the mean squared velocity at each energy in bins of 0.005 meV, on up to eight randomly shifted k-meshes.", "BoltzTraP2 interpolated the bands from 468 k-points that symmetry leaves distinct, and misses further points near the edges by about 2 meV. The crystal's lattice planes lie up to 9.0 Å apart, so each k-point near a band edge was put on a line of 12 across the zone, at right angles to those planes. As a check, the sums were repeated with lines of half as many, and with a Fourier series that is smoother from one line to the next, each time with other random shifts. That changes the given tables of Seebeck coefficients and conductivities by 2% or less, with a coefficient's size taken as at least 86 μV/K and at most 500.", "The undoped values hang on the gap, and the coefficient above all on the assumption that electrons and holes have the same relaxation time. At 600 K the two sets disagree even in its sign, so the bands alone don't settle it. At 600 K they hold only for a perfect crystal, since a real one's defects can outnumber so few carriers. At 300 K so few carriers cross the gap that they aren't given.", "The remaining notes are on the crystal's structure and ground state.", "Without spin–orbit coupling, a narrow gap in r²SCAN of a compound of Sb, Te, Hg or Tl can be too wide as well as too narrow."]}, "run_times": {"this_property": ["r²SCAN+SOC single point with band energies, 3 runs (12 atoms, 80 k-points): from 33 s (bands at 36 k-points) to 3.0 min (bands at 113 k-points) on 16 vCPUs, summing to 5.3 min.", "r²SCAN+SOC single point with band energies, 2 runs (12 atoms, 80 k-points): 3.3 min (bands at 121 k-points) and 3.4 min (bands at 120 k-points) on 16 vCPUs (Intel Xeon).", "BoltzTraP2, band interpolation and Boltzmann transport, 3 runs (12 atoms, 32 bands): from 23 s to 36 s (both of those: 468 irreducible k-points) on 4 vCPUs, summing to 89 s.", "BoltzTraP2, band interpolation and search for valleys (12 atoms, 32 bands, 233 irreducible k-points): 2 s on 4 vCPUs (AMD EPYC).", "Together these used 3.3 vCPU-hours."]}}